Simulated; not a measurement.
{"formula": "RbCdSb", "space_group": "P6_3/mmc", "property": "refractive index and optical absorption", "method": {"name": "r²SCAN+rVV10 by independent particles, moved to HSE06's gap, without excitons, local fields, phonons or spin–orbit coupling", "program": "dft", "known_error": "In our tests on 54 crystals with direct gaps over 1.2 eV, it missed the refractive index measured below the gap by 3% on average, while Abbe numbers were about a quarter too high, and absorption near the edge was often only half the measured."}, "notes": ["If p, d or f levels of Sb form a band edge, spin–orbit coupling mixes them, which can shrink the spread between polarisations.", "The remaining notes are on the crystal's structure and ground state.", "The ground state's two gaps alone don't show whether spin–orbit coupling has inverted the bands.", "With spin–orbit coupling a gap in r²SCAN+rVV10 is usually too narrow, unless the bands are inverted, so it needn't be nearer the real one than the gap without."], "caution": "Some of these results are doubtful; see the notes after them.", "structure": {"cell": {"a": 4.831, "c": 10.785}, "sites": [["Rb", "2a", 0, 0, 0], ["Cd", "2c", "1/3", "2/3", 0.25], ["Sb", "2d", "1/3", "2/3", 0.75]], "relaxed_in": "r²SCAN+rVV10", "starting_structure": "a calculated one from the Open Quantum Materials Database"}, "values": {"refractive_index_at_long_wavelengths": 3.22, "electronic_permittivity": 10.4, "refractive_index_at_589_nm": 3.24, "refractive_index_at_589_nm_by_polarisation": {"across c": 3.51, "along c": 2.64}, "birefringence_at_long_wavelengths": 1.308, "birefringence_at_589_nm": 0.871, "abbe_number": null, "onset_of_direct_absorption_at_1_per_μm_eV": 0.77, "onset_above_band_gap_eV": 0.02, "onset_of_direct_absorption_at_10_per_μm_eV": 1.12, "direct_absorption_at_589_nm_per_μm": 11, "efficiency_of_an_ideal_solar_cell_0.5_μm_thick_by_direct_absorption_percent": 24.4}, "ground_state": {"method": "r²SCAN+rVV10", "program": "dft", "energy_above_hull_meV_per_atom": 13, "magnetic_order": "none"}, "notes_on_the_results": {"notes": ["Every transition is moved up by 0.27 eV, which makes the least direct gap 0.75 eV, as in HSE06. That is also its band gap.", "The transition across r²SCAN+rVV10's least direct gap, at Γ, is allowed: its Kane energy 2|p|²/m is 10.80 eV, as a mean over polarisations (16 across c and 0.00 along c). That is summed over the 2 transitions within about 0.03 eV of the lowest.", "Some polarisation reaches 1 per μm at 0.76 eV, and at 2.31 eV all of them do, a spread of 1.55 eV. By axis, it is first reached at 0.76 eV across c and 2.31 eV along c.", "Up to 8 eV, the mean ε₂, smoothed by 0.1 eV, has peaks of 6.3 at 1.2 eV, 11 at 2.6 eV, 15 at 3.2 eV and 5.3 at 5.9 eV.", "Light of 589 nm lies above the direct gap, so the index there is the real part of a complex one, which we haven't tested and which can change fast with the wavelength. The mean index rises by 0.7545 from 656 to 486 nm, for an Abbe number of 3.0, which doesn't count, since the crystal absorbs at or near those wavelengths.", "Sunlight (AM1.5G) offers 57.6 mA/cm² above the band gap of 0.75 eV, of which a film 500 nm thick on a mirror, with no reflection at its front, absorbs 56.3. With only the radiative loss of a perfect absorber with that gap, a film's efficiency would be 24.4%.", "Spin–orbit coupling, which is left out, narrows the least direct gap by 0.22 eV, and may move the onsets by as much.", "The onsets share the error of HSE06's gap. In our tests on 27 semiconductors to which it gave under 1 eV, HSE06 missed the measured gap by 0.2 eV on average.", "The remaining notes are on the crystal's structure and ground state.", "The crystal lies 13 meV per atom above another structure of this formula, one built by analogy with a form of KCdSb, in space group P4/nmm.", "In r²SCAN+rVV10, a gap as narrow as this crystal's is often half the real one, or less."]}, "run_times": {"this_property": ["HSE06 single point with band energies (6 atoms, 108 k-points, bands at 3 k-points): 52 s on 16 vCPUs (Intel Xeon).", "r²SCAN+rVV10 single point with independent-particle optics (6 atoms, 256 k-points, 82 bands, k·p interpolation between the k-points): 71 s on 4 vCPUs (Intel Xeon).", "r²SCAN+rVV10 single point with independent-particle optics (6 atoms, 256 k-points, 1 k-point for the optics, 9 empty bands): 25 s on 4 vCPUs (Intel Xeon).", "Together these used 20 vCPU-minutes."]}}